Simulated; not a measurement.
{"formula": "Ni2As2O7", "space_group": "C2/m", "property": "altermagnetism and spin splitting", "method": {"name": "r²SCAN+U (U = 2.4 eV on Ni)", "program": "dft", "known_error": "Its classing of a given order agreed with a second analysis for all 137 antiferromagnets in our tests, so it is as sure as the calculated order and structure."}, "notes": ["The remaining notes are on the crystal's structure and ground state.", "A real form can lie above another if it is made at high pressure or temperature. DFT can also misrank two forms, as r²SCAN puts rutile above anatase, and hcp Co above bcc.", "In our tests on oxides of divalent Mn or Ni, the gap in r²SCAN with a U was mostly too narrow, by up to 1.8 eV.", "r²SCAN+U can choose the wrong magnetic order, or give one to a crystal that really has none."], "structure": {"cell": {"a": 6.466, "b": 8.507, "c": 4.751, "beta": 101.93}, "sites": [["Ni", "4g", 0, 0.3124, 0], ["As", "4i", 0.238, 0, 0.4014], ["O", "2c", 0, 0, 0.5], ["O", "4i", 0.402, 0, 0.7286], ["O", "8j", 0.2385, 0.1668, 0.213]], "relaxed_in": "r²SCAN+U (U = 2.4 eV on Ni)", "starting_structure": "a calculated one from the Materials Project"}, "values": {"is_altermagnet": false, "largest_spin_moment_within_a_sphere_μB": 1.73}, "ground_state": {"method": "r²SCAN+U", "program": "dft", "energy_above_hull_meV_per_atom": 34, "magnetic_order": "antiferromagnetic"}, "notes_on_the_results": {"notes": ["In the calculated order, spins are opposed in all of the Ni–Ni pairs at 3.19 Å and in all at 3.40 Å. The real crystal's pattern can be another.", "It isn't an altermagnet, since a translation takes one spin's atoms to the other's, which makes the two spins' bands the same at every k-point. None of the orders that were searched is one.", "The remaining notes are on the crystal's structure and ground state.", "Another structure of this formula, a measured one (COD 2104873) in space group P1, lies 9 meV per atom below the crystal."]}}